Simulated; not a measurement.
{"formula": "Sr2Cu3Si5", "space_group": "Ibam", "property": "electric field gradients and quadrupole couplings", "method": {"name": "r²SCAN", "program": "dft", "known_error": "In our tests on 74 crystals, 83 quadrupole couplings of various elements lay typically 10% from the measured ones, and within 25% four times in five, though small ones can be far off."}, "notes": ["The gradients are for atoms at rest. Vzz is the tensor's principal value of largest size. A coupling is the size of eQVzz/h, for the isotope's tabulated quadrupole moment Q (Stone, IAEA, INDC(NDS)-0833, 2021). A site's number counts its element's sites in the structure's order."], "caution": "Some of these results are doubtful; see the notes after them.", "structure": {"cell": {"a": 10.177, "b": 11.729, "c": 5.836}, "sites": [["Sr", "8j", 0.2459, 0.3756, 0], ["Cu", "4a", 0, 0, 0.25], ["Cu", "8j", 0.1232, 0.6295, 0], ["Si", "4b", 0.5, 0, 0.25], ["Si", "8g", 0, 0.2435, 0.25], ["Si", "8j", 0.1346, 0.1214, 0]], "relaxed_in": "r²SCAN", "starting_structure": "a guess, made by putting other elements into a known structure and scaling its cell"}, "values": {"sites": {"Sr": {"Vzz_1e21_V_per_m2": 2.66, "asymmetry": 0.36, "isotope": "87Sr", "quadrupole_coupling_size_MHz": 19.6, "highest_NQR_line_MHz": 3.24}, "Cu1": {"Vzz_1e21_V_per_m2": 1.13, "asymmetry": 0.53, "Vzz_axis": "along b", "isotope": "63Cu", "quadrupole_coupling_size_MHz": 6.01, "highest_NQR_line_MHz": 3.14}, "Cu2": {"Vzz_1e21_V_per_m2": -1.15, "asymmetry": 0.83, "Vzz_axis": "at 67° to its shortest bond (to Si)", "isotope": "63Cu", "quadrupole_coupling_size_MHz": 6.14, "highest_NQR_line_MHz": 3.41}, "Si1": {"Vzz_1e21_V_per_m2": -5.73, "asymmetry": 0.11}, "Si2": {"Vzz_1e21_V_per_m2": -3.48, "asymmetry": 0.25}, "Si3": {"Vzz_1e21_V_per_m2": -2.22, "asymmetry": 0.26}}}, "ground_state": {"method": "r²SCAN", "program": "dft", "energy_above_hull_meV_per_atom": 50, "magnetic_order": "none"}, "notes_on_the_results": {"notes": ["At Cu2, a coarser mesh of k-points changes the gradient by 7%.", "By Löwdin's projections, Cu1's d orbitals hold 9.70 electrons, and dxy + dx²−y² − (dxz + dyz)/2 − dz² is 0.00, with z along the axis of Vzz; Cu2's d orbitals hold 9.67 electrons, and dxy + dx²−y² − (dxz + dyz)/2 − dz² is −0.02, with z along the axis of Vzz. These counts move charge from anions to cations, so they compare only between sites with like neighbours, and to about 0.03 electron. A positive imbalance makes Vzz more positive, but uneven p orbitals, which aren't counted, often outweigh it.", "At Sr, Si1, Si2 and Si3, a coarser mesh of k-points may change the gradient by up to a quarter, or by 0.04 × 10²¹ V/m² where it is small.", "Where the asymmetry is near 1, Vzz's sign and axis say little.", "The remaining notes are on the crystal's structure and ground state.", "The crystal's relaxation began in space group C2/c with 20 atoms in the primitive cell, and ended within 0.03 Å of the higher symmetry of space group Ibam."]}, "run_times": {"this_property": ["r²SCAN single point with electric field gradients, 2 runs (20 atoms): 30 s (288 k-points) and 33 s (576 k-points) on 16 vCPUs.", "r²SCAN single point (20 atoms, 288 k-points): 27 s on 16 vCPUs (AMD EPYC).", "Together these used 24 vCPU-minutes."]}}